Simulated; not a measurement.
{"formula": "In2Ga2Al", "space_group": "P4/mbm", "property": "optical response and colour of a metal", "method": {"name": "r²SCAN", "program": "dft", "known_error": "In our tests on 21 metals, its reflectance near 633 nm missed the measured one by 4 percentage points in the median, but by 19 to 28 in copper, TiN and AuAl₂, and in an earlier test by 38 in VN."}, "notes": ["The spectrum is that of independent particles, without local fields or spin–orbit coupling. The free electrons' damping isn't calculated, but taken as 0.1 eV. The transitions between bands are smeared by 0.1 eV, and their lifetimes, which would smooth peaks and dips, are left out.", "A reflectance is a flat surface's at normal incidence, and the colour is that of its mirror reflection in daylight. They and ε are means over polarisations. The film is free-standing and has that mean ε, and the sunlight is AM1.5G. The sphere is far smaller than the wavelength, and a value for a range is a mean over photon energy.", "The lowest plasmon is taken as the first energy at which ε₁ rises through zero with an ε₂ under 2, or under 5 if that zero is sharp. The strongest peak of energy loss can lie far higher. Over 8 eV ε₁ often grazes zero, so the plasmon can be many eV wide, and another zero could have counted. Its energy hasn't been tested against measurement."], "values": {"unscreened_plasma_energy_of_free_electrons_eV": 8.48, "least_unscreened_plasma_energy_over_polarisations_eV": 8.26, "polarisation_of_plasmon_and_onset": "none, as they are those of the mean ε", "lowest_plasmon_eV": 12.52, "interband_onset_eV": null, "reflectance_percent": {"450 nm": 88, "550 nm": 88, "633 nm": 87, "650 nm": 87}, "permittivity_at_633_nm": {"ε1": -43, "ε2": 23}, "interband_ε2": {"0.5 eV": 203, "0.75 eV": 136, "1 eV": 71, "1.25 eV": 54, "1.5 eV": 35, "2 eV": 21, "3 eV": 6.5, "5 eV": 1.3}, "plasmonic_quality_−ε1/ε2_at_633_nm": 1.9, "colour_CIELAB": {"L*": 95, "a*": 0, "b*": 0, "C*": 0}, "sunlight_absorbed_by_an_opaque_piece_percent": 11, "daylight_through_a_10_nm_film_percent": 11, "width_of_hyperbolic_range_eV": 0.0, "absorption_of_a_small_sphere_in_water_um2_per_um3": {"400 to 700 nm": 3.9, "700 to 1350 nm": 0.97}, "mean_interband_ε2_from_800_to_2500_nm": 91}, "structure": {"cell": {"a": 6.967, "c": 4.434}, "sites": [["In", "4g", 0.1821, 0.6821, 0], ["Ga", "4h", 0.3687, 0.8687, 0.5], ["Al", "2b", 0, 0, 0.5]], "relaxed_in": "r²SCAN", "starting_structure": "a calculated one from the Alexandria database"}, "ground_state": {"method": "r²SCAN", "program": "dft", "energy_above_hull_meV_per_atom": 131, "magnetic_order": "none"}, "notes_on_the_results": {"notes": ["The free electrons' plasma energy is 8.48 eV (8.3 across c and 8.9 along c). With the transitions between bands, the lowest plasmon lies at 12.52 eV, where the mean ε₁ rises through zero and ε₂, with the free electrons' part, is 0.09.", "The mean ε₂ of the transitions between bands is already over 1 at 0.3 eV, the lowest energy that is looked at, so no onset is given. A clear window, in which it stays under 1 just above the plasmon, is looked for only where the plasmon lies under 5 eV.", "At 633 nm, depending on the polarisation, it reflects 89% across c and 85% along c, a contrast of 4 points.", "The absorption of a small sphere of it in water has no strong, clear peak between 0.5 and 5 eV, but rises to 47 μm² per μm³ by 5 eV. The sphere's plasmon needs ε₁ near −3.5 and a small ε₂."]}, "run_times": {"this_property": ["r²SCAN single point with independent-particle optics (10 atoms, 300 k-points, 150-point k-mesh for the optics, 120 bands, k·p interpolation between the k-points): 2.6 min on 4 vCPUs (Intel Xeon)."]}}